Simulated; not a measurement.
{"formula": "AgZn2GaSe4", "space_group": "I-42m", "property": "point defect", "of": {"defect": "Si on Ga's site"}, "method": {"name": "r²SCAN supercell at one k-point, searched from several starting structures in PBEsol, corrected for its size, and set against HSE06's band edges", "program": "VASP 6.6.1, with our DFT code for the band edges and the permittivity, and pydefect 0.10.1 for the correction", "known_error": "Twenty donors' levels were 0.15 eV from measured ones on average, but the seven deeper than 0.1 eV were 0.4 off and the worst 1.4; formation energies were 0.5 eV off for Schottky and Frenkel pairs, nearly all in halides, and a like calculation of neutral oxygen vacancies was 0.8 eV off."}, "notes": ["Charges from +1 to −1 were calculated, in a supercell of 48 atoms whose images lie 10.8 Å apart. There, at one mean-value k-point, away from Γ, VASP relaxed twelve defect structures with PBEsol, and then, with r²SCAN, the best at each charge that the defect held. A relaxation stops, often at its first step in the second functional, once it is predicted to gain under 4 meV more in the first or 8 meV in the second, and that gain is counted. One that runs out of steps may have up to 50 meV left. The size correction (after Kumagai and Oba) uses a static permittivity of 10.0 to 10.1 by axis.", "Only the nearest neighbours are listed, so longer bonds may be left out.", "The remaining notes are on the crystal's structure and ground state.", "r²SCAN puts Cu's and Ag's filled d levels too high, so such a compound's gap is typically 0.6 to 1.1 eV too narrow, and can close."], "caution": "The crystal's structure or ground state is in some doubt; see the notes after the results.", "structure": {"cell": {"a": 5.823, "c": 11.212}, "sites": [["Ag", "2a", 0, 0, 0], ["Zn", "4d", 0, 0.5, 0.25], ["Ga", "2b", 0, 0, 0.5], ["Se", "8i", 0.2346, 0.2346, 0.3707]], "relaxed_in": "r²SCAN", "starting_structure": "a calculated one from the Materials Project"}, "values": {"host_band_gap_eV": 1.84, "stable_charges": [1, 0], "transition_levels": [{"charges": "+1/0", "above_valence_band_eV": 1.82, "below_conduction_band_eV": 0.02, "kind": "shallow donor"}], "formation_energy_with_fermi_level_at_valence_band_top_eV": {"+1": -0.59, "0": 1.23, "-1": 3.67}, "formation_energy_with_fermi_level_in_mid_gap_eV": 0.33, "growth_for_these_energies": {"favours_the_defect": "most", "chemical_potentials_from_elements_at_0_K_eV": {"Si": -0.3, "Ga": -0.91}, "in_equilibrium_with": ["the phases into which the crystal would decompose, in its place", "elemental Ag", "solid AgGaSe₂ from the Materials Project", "solid AgGaSiSe₄ from Alexandria"]}}, "ground_state": {"method": "r²SCAN", "program": "our DFT code", "energy_above_hull_meV_per_atom": 9, "magnetic_order": "none"}, "notes_on_the_results": {"notes": ["Aligned by the mean electrostatic potential, HSE06's valence-band top lies 0.36 eV below r²SCAN's, and its conduction-band bottom 0.22 eV above r²SCAN's, whose gap is 1.25 eV with the supercell's settings. Unless it is said below, a deep level stays put while those edges move, so its depth changes by that edge's shift.", "The level (+1/0) is shallow: no deeper state of its electron was found by a search that began in PBEsol, and a hydrogen-like model with a calculated band mass of 0.13 free-electron masses binds it by roughly 0.017 eV. No negative state was found to be stable in the gap (though the crossing (+1/−1) lies only 0.29 eV inside the conduction band).", "At a charge of +1, it has 4 Se at 2.31 Å, where Ga had 4 Se at 2.42 Å.", "At a charge of −1 it or the atoms near it can rearrange, but the best such structure that was found misses being stable by 0.60 eV where it comes nearest: it has 3 Se at 2.42 to 2.47 Å and 1 Ag at 2.81 Å, where Ga had 4 Se at 2.42 Å (of which 1 Se is now 3.83 Å away), and lies 1.6 Å off the site.", "These energies put the crystal 9 meV per atom above its competing phases of other formulas, which is within the functional's error, so it is taken as level with them, which narrows the chemical potentials' range or fixes them.", "With the Fermi level less than 0.59 eV above the valence-band top its energy is below zero, so it would form until it had pushed the Fermi level back.", "The remaining notes are on the crystal's structure and ground state.", "Learned potentials relaxed some other structures of this formula and put them higher, and DFT didn't calculate them, so one may still be lower."]}, "run_times": {"this_property": ["Our DFT code, r²SCAN single point (8 atoms, 75 k-points): 5 s on 4 vCPUs (Intel Xeon 6975P-C).", "Our DFT code, HSE06 single point (8 atoms, 75 k-points): 35 s on 16 vCPUs (AMD EPYC).", "Our DFT code, r²SCAN single point with band energies (8 atoms, 5×5×5 k-mesh, bands at 4 k-points): 9 s on 4 vCPUs (AMD EPYC).", "Our DFT code, r²SCAN DFPT Γ-point phonons, permittivity and Born charges with their ground state (8 atoms, 147 k-points, 8×8×8 k-mesh for the density and further k-points of its own for the field's response): 74 s on 16 vCPUs (AMD EPYC).", "pydefect, finite-size charge corrections, 14 runs: 2 to 3 s each on 4 vCPUs, summing to 29 s.", "Its runs, timed or not, include those on the perfect crystal, and any on an element, but not those behind its hull of competing phases."]}}